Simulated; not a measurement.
{"formula": "Mg2In8Bi", "space_group": "P4/mmm", "property": "Bader charges", "method": {"name": "r²SCAN, with Bader's analysis of the density", "program": "our DFT code", "known_error": "In our tests on over 100 crystals, our DFT code's and VASP's mean charges of an element differed by 0.01 e in the median, and by about 0.3 e at most, in perchlorates, where our DFT code's match a calculation with all the electrons."}, "notes": ["Sites are numbered by element in the order of the structure's list, and are given only where an element's atoms differ by 0.05 e or more.", "A Bader charge is not an oxidation state: in a salt it's usually smaller, and in an alloy it also counts how the atoms share the space.", "Our own script averages the atoms' charges, and gives any maximum of the density on a bond between two like atoms of a non-metal or metalloid to those atoms.", "Electrons between the atoms, as in an electride, count as an atom's unless the density has a maximum there.", "The values leave out spin–orbit coupling."], "structure": {"cell": {"a": 4.588, "c": 13.797}, "sites": [["Mg", "2g", 0, 0, 0.3375], ["In", "2e", 0, 0.5, 0.5], ["In", "2h", 0.5, 0.5, 0.332], ["In", "4i", 0, 0.5, 0.1681], ["Bi", "1a", 0, 0, 0]], "relaxed_in": "r²SCAN", "starting_structure": "a calculated one from the Alexandria database"}, "values": {"mean_charges_e": {"Mg": 1.43, "In": -0.33, "Bi": -0.2}, "charges_of_unlike_sites_e": {"In1": -0.5, "In2": -0.49, "In3": -0.17}, "mean_basin_volumes_Å3": {"Mg": 8.5, "In": 29.5, "Bi": 37.5}}, "ground_state": {"method": "r²SCAN", "program": "our DFT code", "energy_above_hull_meV_per_atom": 76, "magnetic_order": "none"}, "run_times": {"this_property": ["Our DFT code, r²SCAN single point with Bader charges (11 atoms, 324 k-points): 28 s on 4 vCPUs (AMD EPYC)."]}}